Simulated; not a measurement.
{"formula": "Cu2ZnSiSe4", "space_group": "Pmn2_1", "property": "point defect", "of": {"defect": "Cu on Zn's site"}, "method": {"name": "HSE06 supercell at one k-point, with the atoms relaxed from where r²SCAN left them after a search in PBEsol, and corrected for its size, with r²SCAN's changes of energy in a larger supercell of 160 atoms", "program": "VASP 6.6.1, with our DFT code for the band gap and the permittivities, and pydefect 0.10.1 for the correction", "known_error": "This sort of defect wasn't checked systematically, but donors' levels deeper than 0.1 eV were 0.3 eV from measured ones on average, and anion vacancies' 0.5 eV; those tests had no larger supercell and no relaxation in the hybrid."}, "notes": ["Charges from +1 to −3 were calculated, in a supercell of 64 atoms whose images lie 12.1 Å apart. There, at one mean-value k-point, away from Γ, VASP relaxed 20 defect structures with PBEsol, and then, with r²SCAN, the best at each charge that the defect held. A relaxation stops, often at its first step in the second functional, once it is predicted to gain under 4 meV more in the first or 8 meV in the second, and that gain is counted. One that runs out of steps may have up to 50 meV left. The size correction (after Kumagai and Oba) uses a static permittivity of 9.5 to 10.4 by axis.", "Where Cu has a partly filled d or f shell, its levels are less sure, since its starting structures and spins are r²SCAN's, and a hybrid too can misplace such a shell.", "Only the nearest neighbours are listed, so longer bonds may be left out.", "The remaining notes are on the crystal's structure and ground state.", "r²SCAN puts Cu's and Ag's filled d levels too high, so such a compound's gap is typically 0.6 to 1.1 eV too narrow, and can close."], "caution": "Some of these results are doubtful; see the notes after them.", "values": {"host_band_gap_eV": 1.75, "stable_charges": [0, -1], "transition_levels": [{"charges": "0/-1", "above_valence_band_eV": null, "below_conduction_band_eV": null}]}, "structure": {"cell": {"a": 7.738, "b": 6.772, "c": 6.452}, "sites": [["Cu", "4b", 0.2478, 0.1732, 0], ["Zn", "2a", 0, 0.3484, 0.4898], ["Si", "2a", 0, 0.6687, 0.9899], ["Se", "2a", 0, 0.3493, 0.8726], ["Se", "2a", 0, 0.6813, 0.3471], ["Se", "4b", 0.2399, 0.8369, 0.8703]], "relaxed_in": "r²SCAN", "starting_structure": "a calculated one from the Materials Project"}, "ground_state": {"method": "r²SCAN", "program": "our DFT code", "energy_above_hull_meV_per_atom": 4, "magnetic_order": "none"}, "notes_on_the_results": {"notes": ["VASP then relaxed the perfect cell and two of the defect's structures in HSE06, on the same lattice. The perfect cell's atoms moved by up to 0.02 Å, which gained 0.09 eV, and the defect's structures were given the same moves beforehand. The valence-band top is the perfect cell's highest level, moved by r²SCAN's step from its k-point to the true top. The gap of 1.75 eV is HSE06's by our DFT code on r²SCAN's structure, plus the 0.07 eV by which relaxing widened it at the cell's k-point.", "A carrier is widely spread in the hybrid. In so small a cell its exchange with itself and the size correction then make its level too deep, so that isn't settled. In our tests such acceptors came out 0.15 to 0.35 eV deeper than measured.", "With r²SCAN, VASP also relaxed the states that are stable or nearly so in a larger supercell, of 160 atoms whose images lie 15.5 Å apart, and corrected them likewise. That changed their energies by 0.00 eV at 0 and −0.01 eV at −1. HSE06 wasn't run in that cell, and its energies at those charges are given the same changes.", "As the Fermi level rises through the gap, the defect's charge goes from 0 to −1. (0/−1) isn't settled, and came out 0.20 eV above the valence-band top and 1.55 eV below the conduction-band bottom. No positive state was found to be stable in the gap.", "Counting from the valence-band top, the study from r²SCAN's energies, in HSE06's gap of 1.68 eV on r²SCAN's structure, has (0/−1) shallow, about 0.071 eV from the valence-band top by a hydrogen-like model.", "At a charge of −1, it has 4 Se at 2.41 to 2.47 Å, where Zn had 4 Se at 2.43 to 2.49 Å. At a charge of 0, with one unpaired electron, it has 4 Se at 2.40 to 2.46 Å, where Zn had 4 Se at 2.43 to 2.49 Å.", "The defect's own relaxation in HSE06 gained 0.01 eV at 0 and 0.01 eV at −1. At a charge of 0 a carrier has a wide orbital, which in so small a cell gains up to 0.10 eV too much by exchange with itself, so it may be bound that much less.", "The following capture's numbers are only for information, and aren't settled, since its level isn't. At a charge of 0 the defect can capture an electron from the conduction-band bottom, which frees 1.55 eV. The atoms then move, by 0.5 amu^½ Å in mass-weighted distance, and give 0.05 eV to phonons, so the emission peaks at 1.50 eV. Of that relaxation, 0.03 eV is the correction for the cell's size, mostly for the ions' polarisation beyond it. The motion and its forces are only those within the cell. They relax too little within the cell for the phonons' energy to be told from noise, but by a classical estimate the band is 0.12 eV wide at half its height at 300 K. As it came, that energy is 31 meV, for a Huang–Rhys factor of 1.5, which is only for information. The two states' parabolas cross 11.9 eV up, which is the classical barrier to capture without light. Any error in HSE06's gap passes into these energies.", "Another form of this crystal is 4 meV per atom lower, so this one may be unstable to a distortion that this supercell can't hold."]}, "run_times": {"this_property": ["Our DFT code, r²SCAN single point (16 atoms, 36 k-points): 20 s on 4 vCPUs (AMD EPYC).", "Our DFT code, HSE06 single point with band energies (16 atoms, 54 k-points, bands at 3 k-points): 4.3 min on 16 vCPUs (AMD EPYC).", "Our DFT code, r²SCAN single point with band energies (16 atoms, 54 k-points, bands at 4 k-points): 31 s on 4 vCPUs (Intel Xeon).", "Our DFT code, r²SCAN DFPT Γ-point phonons, permittivity and Born charges with their ground state (16 atoms, 72 k-points, further k-points of its own for the field's response): 24 min on 4 vCPUs (Intel Xeon Platinum 8259CL).", "pydefect, finite-size charge corrections, 23 runs: 2 to 3 s each on 4 vCPUs, summing to 49 s.", "Its runs, timed or not, include those on the perfect crystal, and the semilocal search for the defect's structures."]}}